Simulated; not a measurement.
{"formula": "PdSeO4", "space_group": "C2/c", "property": "electronic permittivity and Born charges", "method": {"name": "HSE06 perturbation theory, with the ions held, on the structure from r²SCAN", "program": "dft", "known_error": "In our tests of HSE06 on 19 crystals without moments, the electronic permittivity was typically 2% from the measured one, and at worst 35% too low."}, "notes": ["The indices and the reflectance, at normal incidence, hold well below the gap and above the vibrations, and the polarisability is by Clausius and Mossotti's relation. A single permittivity is a mean over directions, and the single index and the reflectance follow from the mean electronic permittivity. The principal indices are listed lowest first, and the birefringence is their spread.", "Tensors have x along a and y in the plane of a and b, and a Born tensor is that of the atom at its site's listed position, with a row for each direction of the field. An element's sites are numbered in the structure's order.", "The structure's stability wasn't tested in HSE06.", "The remaining notes are on the crystal's structure and ground state.", "In our tests on compounds of Rh, Ir, Pd, Pt or Au with oxygen or a halogen, the gap in r²SCAN was typically 30 to 50% narrower than HSE06's, which may itself be too wide."], "caution": "The crystal's structure or ground state is in some doubt; see the notes after the results.", "values": {"electronic_permittivity": 3.42, "refractive_index": 1.85, "principal_refractive_indices": [1.736, 1.852, 1.951], "birefringence": 0.214, "reflectance_below_the_gap": 0.089, "electronic_polarisability_Å3_per_formula_unit": 9.81, "electronic_permittivity_tensor": [[3.58, 0, -0.19], [0, 3.02, 0], [-0.19, 0, 3.65]], "born_charges_e": [{"site": "Pd", "mean": 1.87, "tensor": [[2.22, 0.66, 0.24], [0.9, 1.22, 0.74], [-0.58, 0.63, 2.16]]}, {"site": "Se", "mean": 3.94, "tensor": [[4.06, 0, -1.47], [0, 3.57, 0], [1.07, 0, 4.19]]}, {"site": "O1", "mean": -1.45, "tensor": [[-1.7, -0.41, 0.92], [-0.4, -1.04, 0.53], [0.52, 0.43, -1.62]]}, {"site": "O2", "mean": -1.45, "tensor": [[-1.44, -0.62, -0.3], [-0.67, -1.35, -0.68], [-0.77, -0.74, -1.56]]}]}, "structure": {"cell": {"a": 7.961, "b": 5.883, "c": 7.925, "beta": 96.81}, "sites": [["Pd", "4c", 0.25, 0.25, 0], ["Se", "4e", 0, 0.0712, 0.25], ["O", "8f", 0.0186, 0.2311, 0.0799], ["O", "8f", 0.1766, 0.0809, 0.7827]], "relaxed_in": "r²SCAN", "starting_structure": "a calculated one from the Materials Project"}, "ground_state": {"method": "r²SCAN", "program": "dft", "energy_above_hull_meV_per_atom": 77, "magnetic_order": "none"}, "notes_on_the_results": {"notes": ["The remaining notes are on the crystal's structure and ground state.", "Learned potentials relaxed some other structures of this formula and put them higher, and DFT didn't calculate them, so one may still be lower."]}, "run_times": {"this_property": ["HSE06 single point (12 atoms, 30 k-points): 13 s on 16 vCPUs (AMD EPYC).", "HSE06 DFPT permittivity and Born charges with their ground state (12 atoms, 30 k-points): 6.8 min on 16 vCPUs (AMD EPYC).", "Together these used 1.9 vCPU-hours."]}}